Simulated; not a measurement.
{"formula": "CdGeN2", "space_group": "I-42d", "property": "point defect", "of": {"defect": "Al on Ge's site"}, "method": {"name": "HSE06 supercell at one k-point, with the atoms held where r²SCAN left them after a search in PBEsol, and corrected for its size", "program": "VASP 6.6.1, with our DFT code for the band gap and the permittivities, and pydefect 0.10.1 for the correction", "known_error": "Only two deep acceptors' levels were checked, which were 0.06 and 0.13 eV deeper than measured; it binds localised holes less deeply than our study in r²SCAN, by up to 2 eV in the widest gaps."}, "notes": ["Charges from +1 to −1 were calculated, in a supercell of 64 atoms whose images lie 9.8 Å apart. There, at one mean-value k-point, away from Γ, VASP relaxed eight defect structures with PBEsol, and then, with r²SCAN, the best at each charge that the defect held. A relaxation stops, often at its first step in the second functional, once it is predicted to gain under 4 meV more in the first or 8 meV in the second, and that gain is counted. One that runs out of steps may have up to 50 meV left. The size correction (after Kumagai and Oba) uses a static permittivity of 11.3 to 12.5 by axis.", "Only the nearest neighbours are listed, so longer bonds may be left out.", "The remaining notes are on the crystal's structure and ground state.", "The gap in r²SCAN is typically 20 to 30% too narrow, by our tests."], "structure": {"cell": {"a": 4.92, "c": 8.624}, "sites": [["Cd", "4a", 0, 0, 0], ["Ge", "4b", 0, 0, 0.5], ["N", "8d", 0.3186, 0.25, 0.125]], "relaxed_in": "r²SCAN", "starting_structure": "a calculated one from the Materials Project"}, "values": {"host_band_gap_eV": 2.02, "stable_charges": [0, -1], "further_charges_may_be_stable": true, "transition_levels": [{"charges": "0/-1", "above_valence_band_eV": 0.41, "below_conduction_band_eV": 1.61}]}, "ground_state": {"method": "r²SCAN", "program": "our DFT code", "energy_above_hull_meV_per_atom": 10, "magnetic_order": "none"}, "notes_on_the_results": {"notes": ["VASP then ran HSE06 on three of the defect's structures and on the perfect cell, with the atoms held. Those are the states that were stable in r²SCAN or might become so, and the hybrid hasn't tested any other charge. The valence-band top is the perfect cell's highest level, moved by r²SCAN's step from its k-point to the true top, and the gap of 2.0 eV is HSE06's by our DFT code.", "As the Fermi level rises through the gap, the defect's charge goes from 0 to −1. (0/−1) lies 0.41 eV above the valence-band top and 1.61 eV below the conduction-band bottom. No positive state was found to be stable in the gap (but no starting structure put a second hole into the first one's distortion).", "Counting from the valence-band top, the study from r²SCAN's energies, in the same gap, has (0/−1) at 0.40 eV. That study's energy at a charge of 0 isn't plain r²SCAN's, whose self-interaction tends to spread a carrier. The trapped hole's energy is taken from its orbital, as calculated in the same structure without that carrier.", "At a charge of −1, it has 4 N at 1.86 Å, where Ge had 4 N at 1.86 Å. At a charge of 0, with one unpaired electron and 58% of the atoms' spin on one N, it has 4 N at 1.84 to 1.92 Å, where Ge had 4 N at 1.86 Å.", "With self-interaction taken out, the study in r²SCAN traps a hole 0.40 eV from the valence-band top, at a charge of 0. Methods can differ by half an eV or more on such a carrier, even on one structure.", "The remaining notes are on the crystal's structure and ground state.", "The crystal lies 10 meV per atom above another structure of this formula, one from the Materials Project in space group Pna2_1."]}, "run_times": {"this_property": ["Our DFT code, r²SCAN single point (8 atoms, 5×5×5 k-mesh): 8 s on 4 vCPUs (AMD EPYC).", "Our DFT code, HSE06 single point with band energies (8 atoms, 128 k-points, bands at 1 k-point): 18 s on 16 vCPUs (AMD EPYC).", "Our DFT code, r²SCAN single point with band energies (8 atoms, 6×6×6 k-mesh, bands at 4 k-points): 10 s on 4 vCPUs (AMD EPYC).", "Our DFT code, r²SCAN DFPT Γ-point phonons, permittivity and Born charges with their ground state (8 atoms, 200 k-points, 600-point k-mesh for the density and further k-points of its own for the field's response): 42 s on 16 vCPUs (AMD EPYC).", "pydefect, finite-size charge corrections, 12 runs: 2 to 3 s each on 4 vCPUs, summing to 29 s.", "Its runs, timed or not, include those on the perfect crystal, and the semilocal search for the defect's structures."]}}